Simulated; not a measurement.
{"material": "amorphous SiO₂/largely crystalline HfO₂ with an oxide layer of 75% Pm and 25% Lu", "family": "dipole layers between amorphous silica and largely crystalline hafnia", "design": {"dopant": "Pm", "codopant": "Lu", "share": 25}, "added_cations_1e14_per_cm2": {"Lu": 1.81, "Pm": 5.44}, "method": "Learned potentials made this structure. NEP89 quenched the two films, and PET-MAD relaxed them, and then, with every mass set to 25 u, melted the middle of the stack at 5000 K, held it at 3200 K for 4.5 ps, cooled it to 1400 K in 9 ps and then to 100 K, and relaxed it. r²SCAN in our DFT code at 500 eV (PAW, Γ point, dipole correction) then relaxed it for up to 12 steps, towards 0.12 eV/Å. Atoms tagged 0 stayed where the potentials put them, and those tagged 2 moved as one body. The undoped stacks' and crystalline oxides' values were calculated beforehand in our DFT code, with the same PAW files. A threshold shift is the vacuum step of a blank, which is the same stack with a layer of HfO₂, less this stack's. The learned potential is poor for open 4f shells, so it melted La in place of Pm, and only the DFT relaxation tells the two apart. There Pm is trivalent, with its 4f electrons held in the core, so their levels are left out of the gap.", "check_against_measurements": "This method missed its check: for six elements, differences between mean shifts were 0.32 V off, where 0.25 was allowed and predicting no change gives 0.44. That supports a large change's direction, and not its size. The other quantities are unchecked. No measured shift was compared for Lu. No measured shift was compared for Pm.", "limits": "There is no silicon channel, gate metal or fixed charge, and the layer was put at the interface by hand. The potentials have no explicit long-range electrostatics. PET-MAD's energies favour large dipoles more than r²SCAN's do, so it probably exaggerates differences between layers. The slab's free faces can set its gap. The melt's height is fixed by an assumed volume for each oxide, which the added thickness mostly repeats.", "note": "This is one small glass. Its step scatters from glass to glass by 0.6 to 1.2 V, depending on the layer, so only the mean of many is a prediction. A state's shares are as our DFT code divides it among the atoms, and another division would give other shares.", "caution": "Some of these results are doubtful; see the notes after them.", "zero_of_the_shifts": "The blank only adds HfO₂ to HfO₂, which should shift nothing, yet its vacuum step lies 0.26 ± 0.05 V from that of the stack with no layer, for an unknown cause. So the zero of these shifts is unsure by about that much, and those from the blank were mostly more negative than the measured ones.", "threshold_shift_of_all_cells_V": {"mean": -0.465, "standard_error": 0.071, "cells": 128, "mean_from_the_stack_with_no_layer": -0.201}, "r2SCAN": {"vacuum_step_hafnia_less_silica_eV": 1.958, "slab_gap_eV": 2.042, "highest_filled_state_shares": {"Si": 0.0, "O": 0.92, "Hf": 0.08, "Pm": 0.0, "Lu": 0.0}, "lowest_empty_state_shares": {"Si": 0.08, "O": 0.45, "Hf": 0.0, "Pm": 0.47, "Lu": 0.0}, "threshold_shift_V": -2.354, "largest_force_left_eV_per_angstrom": 0.097, "dopants": {"Lu": {"effective_coordination_number": 5.44, "oxygen_bond_angstrom": 2.213, "share_of_its_oxygens_on_Si": 0.5, "share_of_its_oxygens_on_Hf": 0.58}, "Pm": {"effective_coordination_number": 4.96, "oxygen_bond_angstrom": 2.346, "share_of_its_oxygens_on_Si": 0.67, "share_of_its_oxygens_on_Hf": 0.44}}, "Si_O_Si_bridges": 40, "oxygens_on_one_Si": 17, "O_O_bonds": 0}, "structure_from_the_learned_potentials": {"cell_angstrom": [10.5, 10.5, 30.0], "elements": "Si O O Si Si Si Si O O Si Si O Si O O O O O O Si O O Si O O O O Si O Si O Si O O O O O O Si O O O Si O Si O Si Si O Si O Si Si O O Si O O O O O O O Si O Si O O O O O O O O O O Hf O O O O O O Hf Hf O Hf Hf Hf Hf O Hf O O Hf Hf Hf O O O O O O Hf Hf O O O O O O O Hf O O Hf O O O O O Hf O Hf O O O O O O O Hf O Hf O Hf Hf O O O Hf O Hf Hf O O O Pm Pm Lu Lu O O O Pm Pm O O Pm O O O O Pm", "tags": "11100111110010101000110110011010100010101011100001110010100110110111010111121121121111111211121121112122112111212211122121112212122112112111221111111111111111111111", "positions_angstrom": [[7.101, 6.695, 15.351], [5.97, 4.869, 11.192], [4.353, 9.854, 9.798], [3.596, 3.694, 6.523], [5.059, 10.08, 8.343], [5.238, 3.407, 11.163], [5.087, 6.843, 13.104], [2.001, 5.61, 10.443], [9.093, 2.871, 13.123], [6.692, 2.176, 16.817], [6.963, 6.134, 8.11], [6.933, 4.547, 8.401], [0.396, 5.84, 10.612], [4.485, 0.013, 5.132], [5.445, 7.345, 11.589], [4.47, 0.942, 7.647], [8.529, 7.427, 15.144], [0.477, 1.61, 7.79], [4.698, 9.013, 7.195], [1.615, 8.083, 6.982], [1.087, 0.841, 14.062], [8.378, 3.474, 10.567], [4.222, 6.594, 6.476], [8.023, 2.914, 17.519], [6.012, 2.592, 10.005], [10.227, 4.294, 7.132], [6.672, 10.283, 8.51], [3.312, 9.792, 11.069], [0.344, 8.751, 14.186], [5.058, 1.201, 6.13], [1.912, 6.999, 15.301], [3.952, 9.093, 5.731], [10.078, 10.435, 9.658], [4.401, 7.62, 5.195], [2.312, 8.982, 5.773], [0.42, 6.954, 6.909], [4.016, 5.656, 13.212], [8.428, 6.353, 7.408], [3.026, 4.518, 9.446], [5.656, 6.439, 7.218], [10.063, 5.932, 9.242], [4.059, 3.789, 8.071], [0.444, 0.524, 10.922], [0.167, 2.093, 11.178], [7.326, 3.271, 9.342], [4.502, 2.638, 5.679], [7.608, 0.792, 7.61], [0.862, 3.185, 7.607], [8.03, 2.126, 8.482], [5.474, 6.216, 10.417], [8.128, 6.809, 18.409], [9.578, 3.27, 11.621], [9.959, 5.845, 7.648], [2.048, 3.235, 6.507], [10.385, 4.642, 11.596], [10.395, 0.1, 8.044], [6.745, 6.893, 9.546], [1.39, 3.783, 9.034], [3.802, 5.15, 5.875], [2.07, 0.424, 10.8], [7.572, 10.316, 11.749], [8.996, 0.065, 7.181], [5.282, 2.683, 12.593], [10.391, 10.234, 13.797], [0.916, 9.347, 7.783], [4.474, 9.774, 13.951], [3.643, 3.534, 10.703], [3.941, 10.435, 12.487], [6.688, 1.162, 6.294], [4.213, 5.806, 9.55], [2.917, 7.122, 7.391], [0.007, 7.175, 11.44], [6.279, 8.189, 20.792], [3.27, 5.397, 19.925], [8.703, 4.71, 19.978], [6.757, 0.283, 24.868], [8.028, 2.872, 19.519], [5.95, 10.267, 14.25], [8.687, 6.06, 23.227], [1.259, 3.769, 20.309], [9.986, 8.899, 17.013], [9.951, 4.019, 22.486], [8.972, 0.219, 14.388], [9.696, 8.041, 18.928], [2.262, 1.016, 15.838], [6.348, 4.12, 19.598], [2.51, 9.918, 19.602], [4.152, 7.351, 20.134], [0.258, 2.424, 21.585], [5.284, 5.86, 23.737], [0.363, 6.494, 20.011], [5.524, 2.278, 21.819], [9.002, 7.658, 21.016], [3.597, 9.451, 23.695], [6.234, 10.011, 19.854], [10.357, 5.944, 21.882], [7.623, 7.638, 22.521], [1.654, 1.078, 20.484], [7.93, 9.449, 18.952], [6.632, 1.574, 20.076], [6.669, 4.861, 24.711], [0.103, 6.559, 17.585], [0.389, 7.561, 22.991], [5.517, 9.902, 23.677], [1.496, 5.479, 18.772], [5.38, 6.284, 18.855], [7.431, 2.726, 22.778], [4.218, 6.852, 22.009], [4.189, 2.97, 20.436], [2.594, 8.4, 20.929], [2.009, 2.523, 22.612], [4.099, 5.311, 16.758], [2.761, 0.595, 22.44], [6.082, 7.93, 23.847], [5.378, 3.029, 17.203], [7.063, 5.99, 19.975], [2.668, 3.528, 18.134], [6.402, 0.315, 22.06], [4.643, 4.147, 22.714], [2.57, 7.368, 18.489], [3.53, 6.591, 24.239], [2.976, 4.167, 21.63], [0.65, 2.203, 16.312], [10.396, 3.364, 14.8], [8.566, 9.317, 23.138], [9.91, 0.851, 22.582], [7.129, 5.248, 16.03], [8.922, 2.447, 24.817], [9.968, 5.144, 15.418], [1.858, 5.686, 22.205], [4.477, 1.337, 23.264], [0.01, 7.358, 15.755], [6.617, 5.88, 21.924], [8.199, 0.976, 23.698], [3.429, 2.256, 14.925], [10.237, 9.303, 21.954], [8.323, 4.102, 23.912], [9.808, 1.992, 19.798], [3.979, 0.179, 20.886], [4.524, 9.185, 18.922], [2.48, 7.719, 22.995], [1.476, 9.65, 22.743], [1.134, 2.392, 18.596], [4.54, 4.294, 18.605], [10.333, 10.134, 12.118], [2.699, 8.393, 11.378], [0.14, 4.057, 18.042], [1.927, 6.967, 12.987], [7.776, 9.544, 16.465], [7.245, 1.202, 13.367], [8.907, 5.076, 17.399], [6.442, 6.408, 13.851], [6.531, 0.69, 17.373], [3.412, 9.945, 15.169], [3.858, 7.606, 16.675], [5.035, 4.118, 15.092], [6.184, 7.8, 16.089], [2.181, 0.585, 17.83], [2.688, 2.365, 12.707], [6.884, 2.342, 15.212], [4.359, 8.132, 13.781], [1.395, 3.85, 13.757], [0.328, 9.393, 19.961], [8.43, 8.69, 10.969]]}, "structure_after_r2SCAN": {"cell_angstrom": [10.5, 10.5, 30.0], "elements": "Si O O Si Si Si Si O O Si Si O Si O O O O O O Si O O Si O O O O Si O Si O Si O O O O O O Si O O O Si O Si O Si Si O Si O Si Si O O Si O O O O O O O Si O Si O O O O O O O O O O Hf O O O O O O Hf Hf O Hf Hf Hf Hf O Hf O O Hf Hf Hf O O O O O O Hf Hf O O O O O O O Hf O O Hf O O O O O Hf O Hf O O O O O O O Hf O Hf O Hf Hf O O O Hf O Hf Hf O O O Pm Pm Lu Lu O O O Pm Pm O O Pm O O O O Pm", "tags": "11100111110010101000110110011010100010101011100001110010100110110111010111121121121111111211121121112122112111212211122121112212122112112111221111111111111111111111", "positions_angstrom": [[7.016, 6.76, 15.286], [5.946, 4.889, 11.169], [4.328, 9.876, 9.787], [3.596, 3.694, 6.523], [5.059, 10.08, 8.343], [5.205, 3.431, 11.156], [5.006, 6.884, 13.061], [1.99, 5.618, 10.438], [9.076, 2.887, 13.083], [6.616, 2.218, 16.713], [6.963, 6.134, 8.11], [6.933, 4.547, 8.401], [0.398, 5.886, 10.621], [4.485, 0.013, 5.132], [5.366, 7.375, 11.542], [4.47, 0.942, 7.647], [8.441, 7.5, 15.089], [0.477, 1.61, 7.79], [4.698, 9.013, 7.195], [1.615, 8.083, 6.982], [1.153, 0.803, 13.982], [8.359, 3.487, 10.55], [4.222, 6.594, 6.476], [7.932, 2.959, 17.431], [5.987, 2.604, 10.003], [10.227, 4.294, 7.132], [6.672, 10.283, 8.51], [3.3, 9.831, 11.082], [0.307, 8.732, 14.031], [5.058, 1.201, 6.13], [1.884, 7.113, 15.251], [3.952, 9.093, 5.731], [10.094, 10.44, 9.651], [4.401, 7.62, 5.195], [2.312, 8.982, 5.773], [0.42, 6.954, 6.909], [3.928, 5.707, 13.159], [8.428, 6.353, 7.408], [3.003, 4.526, 9.465], [5.656, 6.439, 7.218], [10.083, 5.992, 9.233], [4.059, 3.789, 8.071], [0.453, 0.589, 10.908], [0.161, 2.153, 11.115], [7.308, 3.27, 9.346], [4.502, 2.638, 5.679], [7.608, 0.792, 7.61], [0.862, 3.185, 7.607], [8.03, 2.126, 8.482], [5.45, 6.238, 10.4], [8.039, 6.9, 18.251], [9.568, 3.306, 11.599], [9.959, 5.845, 7.648], [2.048, 3.235, 6.507], [10.312, 4.709, 11.564], [10.395, 0.1, 8.044], [6.743, 6.901, 9.537], [1.39, 3.783, 9.034], [3.802, 5.15, 5.875], [2.078, 0.493, 10.802], [7.579, 10.328, 11.718], [8.996, 0.065, 7.181], [5.211, 2.732, 12.59], [10.403, 10.255, 13.759], [0.916, 9.347, 7.783], [4.464, 9.803, 13.953], [3.606, 3.534, 10.707], [3.932, 10.482, 12.486], [6.688, 1.162, 6.294], [4.196, 5.808, 9.523], [2.917, 7.122, 7.391], [0.042, 7.222, 11.455], [6.153, 8.285, 20.653], [3.186, 5.477, 19.787], [8.608, 4.822, 19.86], [6.653, 0.36, 24.737], [7.931, 2.962, 19.433], [5.962, 10.246, 14.211], [8.583, 6.137, 23.097], [1.168, 3.847, 20.186], [9.906, 8.98, 16.899], [9.847, 4.096, 22.356], [8.99, 0.222, 14.379], [9.626, 8.11, 18.834], [2.284, 1.125, 15.781], [6.272, 4.234, 19.389], [2.431, 10.017, 19.474], [4.044, 7.428, 20.017], [0.16, 2.503, 21.482], [5.18, 5.937, 23.607], [0.289, 6.586, 19.902], [5.416, 2.362, 21.699], [8.886, 7.745, 20.872], [3.493, 9.528, 23.565], [6.095, 10.102, 19.73], [10.25, 6.018, 21.762], [7.519, 7.715, 22.391], [1.567, 1.159, 20.364], [7.811, 9.513, 18.811], [6.531, 1.666, 19.941], [6.565, 4.938, 24.581], [0.008, 6.625, 17.486], [0.285, 7.638, 22.861], [5.413, 9.979, 23.547], [1.396, 5.546, 18.658], [5.262, 6.4, 18.693], [7.327, 2.803, 22.647], [4.104, 6.911, 21.873], [4.115, 3.071, 20.297], [2.5, 8.501, 20.784], [1.905, 2.6, 22.482], [4.091, 5.381, 16.55], [2.657, 0.672, 22.31], [5.978, 8.007, 23.717], [5.284, 3.071, 17.058], [6.961, 6.098, 19.821], [2.57, 3.642, 18.004], [6.298, 0.392, 21.93], [4.539, 4.224, 22.584], [2.47, 7.41, 18.339], [3.426, 6.668, 24.109], [2.886, 4.26, 21.494], [0.639, 2.277, 16.158], [10.393, 3.471, 14.713], [8.462, 9.394, 23.008], [9.806, 0.928, 22.452], [7.062, 5.289, 15.918], [8.818, 2.524, 24.686], [9.951, 5.256, 15.29], [1.754, 5.763, 22.074], [4.373, 1.414, 23.133], [-0.052, 7.428, 15.679], [6.513, 5.972, 21.762], [8.095, 1.053, 23.568], [3.443, 2.352, 14.816], [10.135, 9.383, 21.842], [8.219, 4.18, 23.782], [9.722, 2.102, 19.683], [3.908, 0.27, 20.749], [4.398, 9.267, 18.764], [2.376, 7.796, 22.865], [1.372, 9.727, 22.613], [1.049, 2.479, 18.499], [4.457, 4.398, 18.437], [10.298, 10.198, 12.072], [2.648, 8.446, 11.368], [0.048, 4.112, 17.894], [1.927, 7.054, 13.002], [7.686, 9.513, 16.466], [7.272, 1.183, 13.37], [8.811, 5.14, 17.292], [6.366, 6.448, 13.784], [6.453, 0.718, 17.211], [3.433, 10.01, 15.183], [3.805, 7.614, 16.604], [5.056, 4.143, 14.988], [6.093, 7.859, 16.024], [2.121, 0.704, 17.736], [2.716, 2.343, 12.688], [6.819, 2.42, 15.108], [4.275, 8.168, 13.746], [1.363, 3.836, 13.586], [0.23, 9.478, 19.84], [8.588, 8.733, 11.001]]}, "notes_on_the_results": {"known_limit": "Where our DFT code holds a lanthanide's 4f shell in the core, it uses pslibrary's PAW files with an added f projector. That projector was set by agreement with VASP, so a repeat in VASP isn't wholly independent. "}, "run_times": ["melt and quench of 2 cells with the learned potential PET-MAD, 64 runs (164 atoms): 3,929 to 6,379 s each on 4 vCPUs (AMD EPYC).", "r²SCAN relaxation in our DFT code, 128 runs (164 atoms): 197 to 1,053 s each on 16 vCPUs (AMD EPYC, Intel Xeon).", "HSE06 single point in our DFT code, 4 runs (164 atoms): 778 to 956 s each on 16 vCPUs (AMD EPYC, Intel Xeon)."]}